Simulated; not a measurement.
{"series": "recombinative desorption, as the reaction changes (crystal: Si₀.₇₅Ge₀.₂₅; face: (001)-2×1; cover of the other sites: H; site: neighbouring atoms of two dimers in one row)", "what_changes": "the reaction", "about": "These values are gathered from the members' own records, and the series may have further members that aren't given here. A pair of members is compared in the methods that have both. The methods disagree on it if two put it in opposite orders, each by more than any stated margin, and it's otherwise too close to tell if one is within that margin. Signs are counted likewise. A percentage is null where the mean size is within the margin. Agreement between methods doesn't show that they're right.", "quantities": [{"quantity": "the barrier from the lowest earlier minimum on the surface to the saddle, in eV", "methods_and_checks": [{"for": ["Cl* + H* → HCl(g), at neighbouring atoms of two dimers in one row (Si–Cl and Si–H)"], "about": "Plane-wave PAW DFT on slabs in the DFT code, with no zero-point terms. A learned potential proposed the structures, r²SCAN+rVV10 converged them, and any other method is a single point on those. This sort of step missed our check against measurements. Against 6 measured barriers to the desorption of H₂ from Si, Ge and diamond, and of HCl and HBr from Ge, with zero-point terms added and the lowest of our mechanisms for each, r²SCAN+rVV10 was off by 0.33 eV on average (15% of their mean size), and too high in 4. On the same structures the error was 0.34 eV (15%) in HSE06-D3(BJ), 0.43 eV (19%) in rev-vdW-DF2, 0.49 eV (21%) in RPBE. Of 8 differences over 0.3 eV between those cases, r²SCAN+rVV10 had the right sign in 8, and was off by 0.63 eV (39%) on average. Most of the references rest on desorption peaks with an assumed prefactor, and are uncertain by about 15%. The largest misses, on diamond, are each for one mechanism. RPBE has no dispersion term, so can put a state that dispersion binds, as it does a large adsorbed molecule, far too high. The methods' agreement is therefore also counted without it. A value “on a cluster” is a hybrid's on the slab, corrected to the named method on a cluster that is cut from it, and so isn't independent of that hybrid's."}, {"for": ["H* + H* → H₂(g), at neighbouring atoms of two dimers in one row (Si–H and Si–H)"], "about": "Plane-wave PAW DFT on slabs in the DFT code, with no zero-point terms. A learned potential proposed the structures, r²SCAN+rVV10 converged them, and any other method is a single point on those. This sort of step missed our check against measurements. Against 6 measured barriers to the desorption of H₂ from Si, Ge and diamond, and of HCl and HBr from Ge, with zero-point terms added and the lowest of our mechanisms for each, r²SCAN+rVV10 was off by 0.33 eV on average (15% of their mean size), and too high in 4. On the same structures the error was 0.34 eV (15%) in HSE06-D3(BJ), 0.43 eV (19%) in rev-vdW-DF2, 0.49 eV (21%) in RPBE. Of 8 differences over 0.3 eV between those cases, r²SCAN+rVV10 had the right sign in 8, and was off by 0.63 eV (39%) on average. Most of the references rest on desorption peaks with an assumed prefactor, and are uncertain by about 15%. The largest misses, on diamond, are each for one mechanism. RPBE has no dispersion term, so can put a state that dispersion binds, as it does a large adsorbed molecule, far too high. The methods' agreement is therefore also counted without it."}], "members": [{"member": "Cl* + H* → HCl(g), at neighbouring atoms of two dimers in one row (Si–Cl and Si–H)", "note": "Its own record lists a doubt. Its saddle is very loose, or another motion's.", "r²SCAN+rVV10": 3.21, "CCSD(T) on a cluster": 3.26, "HSE06-D3(BJ)": 3.15, "rev-vdW-DF2": 2.91, "RPBE": 2.9, "ωB97M-V on a cluster": 3.26}, {"member": "H* + H* → H₂(g), at neighbouring atoms of two dimers in one row (Si–H and Si–H)", "r²SCAN+rVV10": 2.35, "HSE06-D3(BJ)": 2.32, "rev-vdW-DF2": 2.09, "RPBE": 2.13, "ωB97M-V": 2.84}], "agreement": {"margin": 0.03, "all methods but CCSD(T) on a cluster and RPBE and ωB97M-V on a cluster": {"on_each_member's_sign": {"agree": 2, "disagree": 0}, "on_each_pair's_order": {"agree": 1, "disagree": 0}}, "all methods": {"on_each_member's_sign": {"agree": 2, "disagree": 0}, "on_each_pair's_order": {"agree": 1, "disagree": 0}}, "HSE06-D3(BJ) against r²SCAN+rVV10": {"on_each_member's_sign": {"agree": 2, "disagree": 0}, "on_each_pair's_order": {"agree": 1, "disagree": 0}, "mean_difference": -0.045, "mean_absolute_difference_as_percent_of_the_mean_size": 1.6, "mean_absolute_difference_in_changes_between_members_as_percent_of_their_mean_size": 3.5}, "rev-vdW-DF2 against r²SCAN+rVV10": {"on_each_member's_sign": {"agree": 2, "disagree": 0}, "on_each_pair's_order": {"agree": 1, "disagree": 0}, "mean_difference": -0.28, "mean_absolute_difference_as_percent_of_the_mean_size": 10.1, "mean_absolute_difference_in_changes_between_members_as_percent_of_their_mean_size": 4.7}, "RPBE against r²SCAN+rVV10": {"on_each_member's_sign": {"agree": 2, "disagree": 0}, "on_each_pair's_order": {"agree": 1, "disagree": 0}, "mean_difference": -0.265, "mean_absolute_difference_as_percent_of_the_mean_size": 9.5, "mean_absolute_difference_in_changes_between_members_as_percent_of_their_mean_size": 10.5}}}, {"quantity": "the largest rise on the whole way from the reactants to the products, any desorption included, in eV", "methods_and_checks": [{"for": ["Cl* + H* → HCl(g), at neighbouring atoms of two dimers in one row (Si–Cl and Si–H)"], "about": "Plane-wave PAW DFT on slabs in the DFT code, with no zero-point terms. A learned potential proposed the structures, r²SCAN+rVV10 converged them, and any other method is a single point on those. This sort of step missed our check against measurements. Against 6 measured barriers to the desorption of H₂ from Si, Ge and diamond, and of HCl and HBr from Ge, with zero-point terms added and the lowest of our mechanisms for each, r²SCAN+rVV10 was off by 0.33 eV on average (15% of their mean size), and too high in 4. On the same structures the error was 0.34 eV (15%) in HSE06-D3(BJ), 0.43 eV (19%) in rev-vdW-DF2, 0.49 eV (21%) in RPBE. Of 8 differences over 0.3 eV between those cases, r²SCAN+rVV10 had the right sign in 8, and was off by 0.63 eV (39%) on average. Most of the references rest on desorption peaks with an assumed prefactor, and are uncertain by about 15%. The largest misses, on diamond, are each for one mechanism. RPBE has no dispersion term, so can put a state that dispersion binds, as it does a large adsorbed molecule, far too high. The methods' agreement is therefore also counted without it. A value “on a cluster” is a hybrid's on the slab, corrected to the named method on a cluster that is cut from it, and so isn't independent of that hybrid's."}, {"for": ["H* + H* → H₂(g), at neighbouring atoms of two dimers in one row (Si–H and Si–H)"], "about": "Plane-wave PAW DFT on slabs in the DFT code, with no zero-point terms. A learned potential proposed the structures, r²SCAN+rVV10 converged them, and any other method is a single point on those. This sort of step missed our check against measurements. Against 6 measured barriers to the desorption of H₂ from Si, Ge and diamond, and of HCl and HBr from Ge, with zero-point terms added and the lowest of our mechanisms for each, r²SCAN+rVV10 was off by 0.33 eV on average (15% of their mean size), and too high in 4. On the same structures the error was 0.34 eV (15%) in HSE06-D3(BJ), 0.43 eV (19%) in rev-vdW-DF2, 0.49 eV (21%) in RPBE. Of 8 differences over 0.3 eV between those cases, r²SCAN+rVV10 had the right sign in 8, and was off by 0.63 eV (39%) on average. Most of the references rest on desorption peaks with an assumed prefactor, and are uncertain by about 15%. The largest misses, on diamond, are each for one mechanism. RPBE has no dispersion term, so can put a state that dispersion binds, as it does a large adsorbed molecule, far too high. The methods' agreement is therefore also counted without it."}], "members": [{"member": "Cl* + H* → HCl(g), at neighbouring atoms of two dimers in one row (Si–Cl and Si–H)", "note": "Its own record lists a doubt. Its saddle is very loose, or another motion's.", "r²SCAN+rVV10": 3.21, "CCSD(T) on a cluster": 3.26, "HSE06-D3(BJ)": 3.18, "rev-vdW-DF2": 3.11, "RPBE": 2.9, "ωB97M-V on a cluster": 3.26}, {"member": "H* + H* → H₂(g), at neighbouring atoms of two dimers in one row (Si–H and Si–H)", "r²SCAN+rVV10": 2.35, "HSE06-D3(BJ)": 2.35, "rev-vdW-DF2": 2.25, "RPBE": 2.14, "ωB97M-V": 2.84}], "agreement": {"margin": 0.03, "all methods but CCSD(T) on a cluster and RPBE and ωB97M-V on a cluster": {"on_each_member's_sign": {"agree": 2, "disagree": 0}, "on_each_pair's_order": {"agree": 1, "disagree": 0}}, "all methods": {"on_each_member's_sign": {"agree": 2, "disagree": 0}, "on_each_pair's_order": {"agree": 1, "disagree": 0}}, "HSE06-D3(BJ) against r²SCAN+rVV10": {"on_each_member's_sign": {"agree": 2, "disagree": 0}, "on_each_pair's_order": {"agree": 1, "disagree": 0}, "mean_difference": -0.015, "mean_absolute_difference_as_percent_of_the_mean_size": 0.5, "mean_absolute_difference_in_changes_between_members_as_percent_of_their_mean_size": 3.5}, "rev-vdW-DF2 against r²SCAN+rVV10": {"on_each_member's_sign": {"agree": 2, "disagree": 0}, "on_each_pair's_order": {"agree": 1, "disagree": 0}, "mean_difference": -0.1, "mean_absolute_difference_as_percent_of_the_mean_size": 3.6, "mean_absolute_difference_in_changes_between_members_as_percent_of_their_mean_size": 0.0}, "RPBE against r²SCAN+rVV10": {"on_each_member's_sign": {"agree": 2, "disagree": 0}, "on_each_pair's_order": {"agree": 1, "disagree": 0}, "mean_difference": -0.26, "mean_absolute_difference_as_percent_of_the_mean_size": 9.4, "mean_absolute_difference_in_changes_between_members_as_percent_of_their_mean_size": 11.6}}}, {"quantity": "the reaction energy, in eV", "methods_and_checks": [{"for": ["Cl* + H* → HCl(g), at neighbouring atoms of two dimers in one row (Si–Cl and Si–H)"], "about": "Plane-wave PAW DFT on slabs in the DFT code, with no zero-point terms. A learned potential proposed the structures, r²SCAN+rVV10 converged them, and any other method is a single point on those. This sort of step missed our check against measurements. Against 6 measured barriers to the desorption of H₂ from Si, Ge and diamond, and of HCl and HBr from Ge, with zero-point terms added and the lowest of our mechanisms for each, r²SCAN+rVV10 was off by 0.33 eV on average (15% of their mean size), and too high in 4. On the same structures the error was 0.34 eV (15%) in HSE06-D3(BJ), 0.43 eV (19%) in rev-vdW-DF2, 0.49 eV (21%) in RPBE. Of 8 differences over 0.3 eV between those cases, r²SCAN+rVV10 had the right sign in 8, and was off by 0.63 eV (39%) on average. Most of the references rest on desorption peaks with an assumed prefactor, and are uncertain by about 15%. The largest misses, on diamond, are each for one mechanism. RPBE has no dispersion term, so can put a state that dispersion binds, as it does a large adsorbed molecule, far too high. The methods' agreement is therefore also counted without it. A value “on a cluster” is a hybrid's on the slab, corrected to the named method on a cluster that is cut from it, and so isn't independent of that hybrid's."}, {"for": ["H* + H* → H₂(g), at neighbouring atoms of two dimers in one row (Si–H and Si–H)"], "about": "Plane-wave PAW DFT on slabs in the DFT code, with no zero-point terms. A learned potential proposed the structures, r²SCAN+rVV10 converged them, and any other method is a single point on those. This sort of step missed our check against measurements. Against 6 measured barriers to the desorption of H₂ from Si, Ge and diamond, and of HCl and HBr from Ge, with zero-point terms added and the lowest of our mechanisms for each, r²SCAN+rVV10 was off by 0.33 eV on average (15% of their mean size), and too high in 4. On the same structures the error was 0.34 eV (15%) in HSE06-D3(BJ), 0.43 eV (19%) in rev-vdW-DF2, 0.49 eV (21%) in RPBE. Of 8 differences over 0.3 eV between those cases, r²SCAN+rVV10 had the right sign in 8, and was off by 0.63 eV (39%) on average. Most of the references rest on desorption peaks with an assumed prefactor, and are uncertain by about 15%. The largest misses, on diamond, are each for one mechanism. RPBE has no dispersion term, so can put a state that dispersion binds, as it does a large adsorbed molecule, far too high. The methods' agreement is therefore also counted without it."}], "members": [{"member": "Cl* + H* → HCl(g), at neighbouring atoms of two dimers in one row (Si–Cl and Si–H)", "note": "Its own record lists a doubt.", "r²SCAN+rVV10": 3.19, "HSE06-D3(BJ)": 3.18, "rev-vdW-DF2": 3.11, "RPBE": 2.77}, {"member": "H* + H* → H₂(g), at neighbouring atoms of two dimers in one row (Si–H and Si–H)", "r²SCAN+rVV10": 2.33, "HSE06-D3(BJ)": 2.35, "rev-vdW-DF2": 2.25, "RPBE": 2.1, "ωB97M-V": 2.73}], "agreement": {"margin": 0.03, "all methods but RPBE": {"on_each_member's_sign": {"agree": 2, "disagree": 0}, "on_each_pair's_order": {"agree": 1, "disagree": 0}}, "all methods": {"on_each_member's_sign": {"agree": 2, "disagree": 0}, "on_each_pair's_order": {"agree": 1, "disagree": 0}}, "HSE06-D3(BJ) against r²SCAN+rVV10": {"on_each_member's_sign": {"agree": 2, "disagree": 0}, "on_each_pair's_order": {"agree": 1, "disagree": 0}, "mean_difference": 0.005, "mean_absolute_difference_as_percent_of_the_mean_size": 0.5, "mean_absolute_difference_in_changes_between_members_as_percent_of_their_mean_size": 3.5}, "rev-vdW-DF2 against r²SCAN+rVV10": {"on_each_member's_sign": {"agree": 2, "disagree": 0}, "on_each_pair's_order": {"agree": 1, "disagree": 0}, "mean_difference": -0.08, "mean_absolute_difference_as_percent_of_the_mean_size": 2.9, "mean_absolute_difference_in_changes_between_members_as_percent_of_their_mean_size": 0.0}, "RPBE against r²SCAN+rVV10": {"on_each_member's_sign": {"agree": 2, "disagree": 0}, "on_each_pair's_order": {"agree": 1, "disagree": 0}, "mean_difference": -0.325, "mean_absolute_difference_as_percent_of_the_mean_size": 11.8, "mean_absolute_difference_in_changes_between_members_as_percent_of_their_mean_size": 22.1}}}]}